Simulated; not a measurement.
{"formula": "Cu2CdSiSe2S2", "space_group": "C2", "property": "band gap under pressure", "method": {"name": "r²SCAN, from cells of slightly less and more volume with the shape and atoms relaxed, at 0 K", "program": "dft", "known_error": "In our tests of r²SCAN on nine mostly stiff crystals without moments, the gap's dE/d ln V was on average 1.0 eV from the measured one and its dE/dP 7 meV per GPa, though a soft crystal's error per GPa can be many times that."}, "notes": ["The remaining notes are on the crystal's structure and ground state.", "r²SCAN puts Cu's and Ag's filled d levels too high, so such a compound's gap is typically 0.6 to 1.1 eV too narrow, and can close."], "values": {"gap_slope_with_pressure_meV_per_GPa": 55.8, "gap_slope_with_log_volume_eV": -4.12, "least_direct_gap_slope_with_log_volume_eV": -4.12, "hydrostatic_bulk_modulus_GPa": 73.9}, "structure": {"cell": {"a": 11.878, "b": 5.59, "c": 5.598, "beta": 117.18}, "sites": [["Cu", "4c", 0.2504, 0, 0.2791], ["Cd", "2a", 0, 0.4972, 0], ["Si", "2b", 0, 0.018, 0.5], ["Se", "4c", 0.1342, 0.7866, 0.8546], ["S", "4c", 0.1269, 0.2277, 0.4059]], "relaxed_in": "r²SCAN", "starting_structure": "a calculated one from the Open Quantum Materials Database"}, "ground_state": {"method": "r²SCAN", "program": "dft", "energy_above_hull_meV_per_atom": 12, "band_gap_eV": 1.07, "magnetic_order": "none"}, "notes_on_the_results": {"notes": ["With 2% less and more volume (steps of 0.02 in ln V), and the shape and atoms relaxed, the pressure changes by +1.55 and −1.41 GPa, which is a bulk modulus of 73.9 GPa. Each 1% of volume changes a by 0.39%, b by 0.28% and c by 0.29%, and the angles too.", "The r²SCAN gap changes by +83 meV when squeezed and by −82 meV when stretched, so dE/d ln V is −4.12 eV and dE/dP is 55.8 meV per GPa.", "The gap stays direct, so the least direct gap has nearly the same slope."]}, "run_times": {"this_property": ["r²SCAN relaxation in a fixed cell, 7 runs (8 atoms, 240 k-points): from 8 s (1 step) to 29 s (5 steps) on 16 vCPUs (AMD EPYC), summing to 2.2 min.", "r²SCAN single point with band energies, 3 runs (8 atoms): from 23 s (128 k-points, bands at 64 k-points) to 37 s (60 k-points, bands at 42 k-points) on 4 vCPUs, summing to 96 s.", "Together these used 42 vCPU-minutes."]}}